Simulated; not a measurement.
{"material": "amorphous Ga₂₂S₃₀Se₂₇Te₂₁", "nominal_atomic_percent": {"Ga": 22.0, "S": 30.0, "Se": 27.0, "Te": 21.0}, "how_its_cells_were_made": "A learned potential (a NEP) cooled 6 melts of about 100 atoms (starting temperature 1200 K) at 0.7 K/ps, under 0.3 GPa, and another, PET-MAD, annealed them. VASP, in r²SCAN+rVV10 without spin, then relaxed each glass's atoms and volume at 0 K. The melts were cooled under a load, which was chosen to bring six trial glasses near their measured densities. So fast a quench leaves more disorder than a real glass has, and the composition may really crystallise or unmix.", "cell": "Number 3 of 6. One cell's values scatter about the glass's.", "atoms_in_the_cell": {"Ga": 22, "S": 30, "Se": 27, "Te": 21}, "structure": {"method": "A learned potential's quench, last relaxed in r²SCAN+rVV10 by our DFT code.", "cubic_cell_side_angstrom": 14.02, "positions_angstrom": {"Ga": [[8.17, 6.45, 8.42], [9.17, 8.31, 2.81], [12.55, 4.12, 4.81], [11.12, 3.16, 1.02], [2.2, 3.76, 6.08], [7.86, 11.73, 3.69], [13.16, 8.9, 8.78], [7.37, 5.87, 4.73], [6.81, 6.23, 0.85], [5.8, 0.49, 11.41], [6.08, 7.27, 11.56], [6.81, 13.04, 0.52], [11.97, 6.46, 2.02], [6.21, 10.0, 9.06], [4.56, 11.98, 2.27], [5.75, 8.71, 3.29], [4.9, 10.95, 6.04], [13.37, 10.67, 5.91], [7.48, 2.64, 0.12], [7.25, 3.6, 10.28], [11.87, 7.73, 5.43], [7.93, 9.0, 6.15]], "S": [[5.27, 11.42, 0.23], [8.2, 8.74, 8.36], [11.35, 3.15, 6.51], [11.12, 5.3, 0.34], [7.75, 7.13, 13.09], [0.89, 12.5, 9.78], [5.48, 2.25, 10.08], [5.85, 9.46, 11.18], [7.21, 11.22, 5.85], [6.2, 7.74, 5.31], [9.81, 8.89, 4.92], [5.94, 0.98, 13.71], [8.67, 5.43, 6.47], [13.44, 8.96, 4.46], [0.44, 7.84, 10.51], [0.2, 6.41, 2.46], [11.25, 5.88, 4.16], [7.52, 9.83, 2.33], [9.88, 5.55, 9.67], [2.81, 2.81, 13.3], [0.26, 4.93, 6.01], [4.48, 9.52, 7.69], [6.33, 5.74, 9.71], [7.52, 13.11, 11.07], [11.15, 8.62, 1.77], [3.6, 5.52, 6.5], [8.91, 2.97, 8.81], [8.36, 6.19, 2.62], [5.87, 4.21, 0.58], [4.94, 7.31, 1.73]], "Se": [[11.81, 7.27, 7.72], [12.86, 1.71, 9.55], [3.99, 10.21, 3.87], [10.57, 7.12, 11.11], [9.15, 1.99, 1.69], [2.8, 2.1, 7.71], [1.15, 5.5, 0.73], [1.59, 10.84, 13.02], [9.12, 12.79, 0.05], [2.45, 13.07, 2.41], [3.83, 13.1, 11.23], [10.17, 12.16, 3.5], [6.36, 13.47, 3.02], [13.72, 0.12, 6.94], [0.8, 10.19, 7.75], [13.24, 11.29, 2.04], [11.1, 11.1, 6.86], [12.78, 2.67, 2.86], [8.56, 3.76, 12.32], [12.35, 2.08, 13.21], [5.95, 3.97, 4.35], [7.84, 1.53, 7.47], [11.68, 10.15, 10.39], [1.74, 6.61, 9.02], [3.78, 6.85, 12.39], [2.97, 6.55, 4.69], [3.41, 12.8, 6.52]], "Te": [[12.81, 3.91, 8.28], [13.22, 13.22, 0.44], [4.09, 4.94, 2.89], [1.71, 0.5, 10.96], [0.86, 2.93, 1.14], [11.21, 9.51, 13.26], [8.52, 1.97, 5.05], [12.59, 12.52, 10.45], [1.09, 9.67, 1.07], [2.71, 2.4, 3.81], [11.34, 13.43, 7.65], [1.68, 4.35, 10.04], [10.78, 0.31, 4.63], [2.07, 13.39, 13.96], [8.75, 10.52, 12.9], [3.94, 4.4, 11.89], [4.41, 1.03, 6.04], [10.85, 2.59, 11.16], [7.25, 12.4, 8.78], [12.88, 6.41, 11.87], [13.89, 12.92, 4.69]]}}, "density": {"method": "The volume that VASP's r²SCAN+rVV10 gave after the learned potential's quench.", "known_error": "It was about 4% under the measured density in 32 chalcogenide glasses and films.", "g_per_cm3": 4.4}, "thermal_conductivity": {"method": "Calculated by the harmonic theory of Allen and Feldman, in r²SCAN+rVV10 without spin, by our plane-wave PAW DFT code. That relaxed the cell's atoms again at its volume, to 0.003 eV/Å, and found its force constants by perturbation theory, at 420 eV and Γ. They were interpolated to 4×4×4 wavevectors. The long-ranged forces of the Born charges are left out in this cell, where the filled and empty levels at that k-point, which may be a defect's, lie within 0.5 eV, and the levels there are smeared by 0.05 eV. A mode's diffusivity sums its couplings to the others by the heat flux, and we gave that sum's delta function a Gaussian's standard deviation of 0.44 meV, which is four spacings of the lower half of the modes. The modes have Bose–Einstein statistics, and the structure is frozen at every temperature. Anharmonicity, the long free paths of sound waves, any electrons' heat and a film's interfaces are left out.", "known_error": "It usually reads low, and it failed its check on changes. For about 35 chalcogenide glasses and films at room temperature, it gave a median of about 0.75 of the measured value, and 0.6 to 1.15 for eight in ten. Most bulk selenides read about 0.7, as did Ge₂Sb₂Te₅, the best-measured film, while one laboratory's films and two Te-rich glasses mostly read high. It followed the changes among bulk Ge–Ga–Se glasses, but among like tellurides it did worse than assuming none. Other temperatures are unchecked, and many such glasses soften or crystallise below 600 K.", "at_300_k_w_per_m_k": 0.172, "along_x_y_and_z_at_300_k_w_per_m_k": [0.145, 0.173, 0.199], "by_temperature_w_per_m_k": {"100 K": 0.152, "150 K": 0.163, "200 K": 0.168, "250 K": 0.171, "300 K": 0.172, "400 K": 0.174, "500 K": 0.175, "600 K": 0.175}}, "run_times": ["r²SCAN+rVV10 relaxation, perturbation theory and Allen–Feldman sums in our DFT code (100 atoms): 2,623 s on 16 vCPUs (AMD EPYC)."]}